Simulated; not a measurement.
{"formula": "TiCr3Ge2C2", "space_group": "P3m1", "property": "magnetocrystalline anisotropy and orbital moments", "method": {"name": "r²SCAN with spin–orbit coupling, in the projected form, by second variation, summed by tetrahedra", "program": "dft", "known_error": "On 20 ferromagnetic metals in our tests, given their measured structures and orders, it had the measured easy direction for 16 and the anisotropy constant within a factor of two for 10, but another order can reverse its sign. r²SCAN has no unique form for spins that can tilt. On 60 random magnets with small cells, in the DFT code but with smearing, older PAW data and coarser k-meshes, the spin–orbit part in its multicollinear form, which we trust less, differed from the projected form's by a median of 21%, and had the other sign for 6. In the projected form, second variation came within 10% of self-consistent runs for 56 of the 58 of those that had both."}, "notes": ["The anisotropy is for 0 K, and includes the dipolar energy. We haven't tested the orbital moments against measurements.", "The remaining notes are on the crystal's structure and ground state.", "r²SCAN puts the magnetic metals Cr, Fe and Co too low in energy beside many of their compounds, so one that has been made can seem unstable, most of all where that element is among its competing phases.", "r²SCAN can give a metal moments that are too large, or that the real one lacks, and can choose the wrong order."], "structure": {"cell": {"a": 3.037, "c": 12.308}, "sites": [["Ti", "1a", 0, 0, 0], ["Cr", "1a", 0, 0, 0.3326], ["Cr", "1b", "1/3", "2/3", 0.4979], ["Cr", "1b", "1/3", "2/3", 0.822], ["Ge", "1a", 0, 0, 0.6603], ["Ge", "1b", "1/3", "2/3", 0.1687], ["C", "1c", "2/3", "1/3", 0.4158], ["C", "1c", "2/3", "1/3", 0.9021]], "relaxed_in": "r²SCAN", "starting_structure": "a calculated one, made by putting other elements into a structure from the Materials Project or the Crystallography Open Database and relaxing it with the learned potential PET-OMat"}, "values": {"anisotropy_constant_MJ_per_m3": -0.11, "anisotropy_energy_meV_per_magnetic_atom": -0.022, "easy_plane_at_right_angles_to": "c", "direction_is_clear_of_the_k_point_error": true, "field_that_turns_it_out_of_the_plane_T": 1.2, "spin_magnetisation_T": 0.22, "orbital_moments_μB": {"spins along c": {"Ti": -0.003, "Cr1": -0.013, "Cr2": -0.015, "Cr3": -0.014, "Ge1": 0.003}, "spins along a": {"Ti": -0.005, "Cr1": -0.01, "Cr2": -0.008, "Cr3": -0.009, "Ge1": -0.001}}}, "ground_state": {"method": "r²SCAN", "program": "dft", "energy_above_hull_meV_per_atom": 15, "magnetic_order": "ferrimagnetic"}, "notes_on_the_results": {"notes": ["In the calculated order, spins are opposed in all of the Cr1–Cr2 pairs at 2.69 Å and in none of the Cr1–Cr1 pairs at 3.04 Å. An element's sites are numbered as they come in the structure. The real crystal's pattern can be another.", "Spin–orbit coupling is added to the collinear state by second variation. In r²SCAN the spin moments within atomic spheres are Ti −0.13, Cr1 −2.05, Cr2 1.97, Cr3 1.91, Ge1 −0.09, Ge2 0.05, C2 −0.10 μB.", "The spins lie in the plane at right angles to c. Along c they cost 0.0220 meV per magnetic atom more, so K = −0.108 MJ/m³, to within about 0.052 from the k-points and how they are summed.", "In meV per magnetic atom, the energy along a less that along c is made of +0.049 from spin–orbit coupling in second variation with smearing, +0.002 from removing the smearing and −0.074 from the dipolar fields between the atoms (without a sample's shape). Half the change in each element's spin–orbit energy is Ti +0.000, Cr +0.038, Ge +0.012, C −0.001. That splits what two elements cause together equally between them, and would add up to the first part if second order were exact.", "Orbital moments are means over a site's atoms, projected on orthogonalised (Löwdin) atomic orbitals, in second variation, and positive where parallel to the atom's spin.", "As a magnet it has no easy axis, and so no magnetic hardness.", "The dipolar part is summed over the spin density of the run without spin–orbit coupling. It leaves out each atom's field on itself, taking an atom to be all the points that lie nearest to it. With touching spheres as the atoms, it would be −0.070 meV per magnetic atom, in place of −0.074.", "In its projected form, r²SCAN sees the spin density only along the direction that is being tested, so a tilt of the spins away from that direction has no exchange field.", "The finest k-mesh has 11,664 points. The directions' energies are summed on it by tetrahedra, which have no smearing but converge more slowly with the k-mesh. The density, the spin and orbital moments and the elements' shares have a Gaussian smearing of 0.1 eV. The PAW data and the cutoff, of 528 eV, are the defaults of the DFT code."]}, "run_times": {"this_property": ["r²SCAN single point (8 atoms, 432 k-points, spin-polarised): 43 s on 4 vCPUs (Intel Xeon).", "NumPy and SciPy, dipolar sum over the spin density: 6 s on 4 vCPUs (Intel Xeon).", "r²SCAN single point with force-theorem magnetic anisotropy, continued from the converged state, 2 runs (8 atoms, 432 k-points, spin-polarised): 7.8 min (3,456-point k-mesh for the non-self-consistent bands) and 16 min (11,664-point k-mesh for the non-self-consistent bands) on 4 vCPUs (Intel Xeon).", "Together these used 97 vCPU-minutes."]}}